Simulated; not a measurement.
{"formula": "Ni3Pt", "space_group": "Pmmm", "property": "plasma frequency and Fermi velocity", "method": {"name": "r²SCAN", "program": "The DFT code and BoltzTraP2 26.3.1", "known_error": "In our tests on 28 metals, its plasma frequencies missed the measured ones by 13% in the median and were mostly too high, most of all in the magnets Fe and FeSn, at 1.7 and 2.6 times the measured."}, "notes": ["BoltzTraP2 interpolated the bands from 665 irreducible k-points. The sums over the Fermi surface are at 300 K, without spin–orbit coupling. The plasma frequency is Drude's, unscreened. All electrons are taken to have one mean free path λ, which isn't calculated. Correlations that make electrons heavier are left out.", "These are the figures of the magnetic order that is given, and can change much with that order.", "The remaining notes are on the crystal's structure and ground state.", "r²SCAN can give a metal moments that are too large, or that the real one lacks, and can choose the wrong order."], "structure": {"cell": {"a": 2.622, "b": 3.531, "c": 5.146}, "sites": [["Ni", "1a", 0, 0, 0], ["Ni", "2t", 0.5, 0.5, 0.2346], ["Pt", "1c", 0, 0, 0.5]], "relaxed_in": "r²SCAN", "starting_structure": "a calculated one from the Alexandria database"}, "values": {"plasma_frequency_eV": 6.4, "rms_fermi_velocity_1e5_m_per_s": 3.91, "resistivity_times_mean_free_path_1e-16_ohm_m2": 6.1, "lowest_plasma_frequency_eV": 6.08, "highest_plasma_frequency_eV": 6.65, "resistivity_times_mean_free_path_along_best_axis_1e-16_ohm_m2": 5.39, "resistivity_times_mean_free_path_along_worst_axis_1e-16_ohm_m2": 7.02, "spin_polarisation_of_current_percent": 27}, "ground_state": {"method": "r²SCAN", "program": "dft", "energy_above_hull_meV_per_atom": 34, "magnetic_order": "ferromagnetic"}, "notes_on_the_results": {"notes": ["The plasma frequency is 6.65 eV along a, 6.47 along c and 6.08 along b, with a root mean square of 6.40.", "The resistivity times λ is 5.39 × 10⁻¹⁶ Ω m² along a, 6.10 along c and 7.02 along b, with a harmonic mean of 6.10.", "The mean plasma frequency is 5.10 eV for the majority spin and 3.87 eV for the minority spin, which add in squares. In these sums the two spins have 0.16 and 1.06 states per eV and atom, with root-mean-square velocities of 8.60 and 2.53 × 10⁵ m/s. With one relaxation time, the current's spin polarisation is 27%, in favour of the majority spin.", "The remaining notes are on the crystal's structure and ground state.", "The crystal lies 34 meV per atom above another structure of this formula, one from the Materials Project in space group Pm-3m."]}, "run_times": {"this_property": ["r²SCAN single point with band energies, 3 runs (4 atoms, 4,212 k-points, spin-polarised): from 15 s (bands at 264 k-points) to 20 s (bands at 320 k-points) on 16 vCPUs (AMD EPYC), summing to 52 s.", "BoltzTraP2, band interpolation and Boltzmann transport, 2 runs (4 atoms, 17 bands): 28 s (264 irreducible k-points) and 32 s (665 irreducible k-points) on 4 vCPUs (Intel Xeon).", "Together these used 18 vCPU-minutes."]}}